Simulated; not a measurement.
{"formula": "Ru3IrO8", "space_group": "Immm", "property": "Mössbauer parameters", "of": {"nucleus": "99Ru"}, "method": {"name": "r²SCAN", "program": "dft", "known_error": "In our tests its isomer shifts missed 11 measured ones by 0.06 mm/s on average, of a range of 1.9."}, "notes": ["The parameters are for atoms at rest. Velocities are for the γ ray of 89.4 keV. The coupling is eQVzz, for the excited level's tabulated quadrupole moment Q of +231 mb (Stone, IAEA, INDC(NDS)-0833, 2021). A site's number counts its element's sites in the structure's order.", "The hyperfine field rests on the calculated magnetic order, leaves out its orbital and dipolar parts, which can be as large, and isn't given as a value. In our tests on two oxides, with parallel spins, it was 0.9 and 2.9 times the measured one.", "The isomer shift is against Ru metal, from the density at the nucleus by a straight line that is fitted to the measured shifts of 11 sites. Four of those are complex ions, which we calculated in salts of our own choice. We haven't compared this nucleus's calculated couplings with measured ones.", "Spin–orbit coupling is left out, which can move the gradients at and beside Ir. In our tests it moved some heavy elements' by next to nothing, and Bi's in Bi₂Se₃ by over half.", "The gradients are those of the magnetic state, whose order, uneven filling of the orbitals or slight distortion can give a site a gradient or an asymmetry that the structure's symmetry forbids.", "The gradient at Ru depends on how its open d shell is filled, which spin–orbit coupling, left out here, can change. In our tests on four salts of Fe with nearly degenerate d orbitals, the splittings were mostly 1.6 to 3 times too large.", "Where the asymmetry is near 1, the signs and Vzz's axis say little.", "The remaining notes are on the crystal's structure and ground state.", "Without a U, r²SCAN can turn an insulating oxide or halide with moments into a metal.", "The magnetic orders were compared without spin–orbit coupling, which is strong on Ru, and can change which is lowest.", "r²SCAN can give a metal moments that are too large, or that the real one lacks, and can choose the wrong order."], "values": {"sites": {"Ru1": {"isomer_shift_mm_per_s": -0.25, "quadrupole_coupling_mm_per_s": 0.79, "Vzz_1e21_V_per_m2": 10.3, "asymmetry": 0.84, "Vzz_axis": "along c (towards a neighbouring O)", "contact_hyperfine_field_T": null}, "Ru2": {"isomer_shift_mm_per_s": -0.26, "quadrupole_coupling_mm_per_s": 0.89, "Vzz_1e21_V_per_m2": 11.5, "asymmetry": 0.85, "Vzz_axis": "along b (towards a neighbouring O)", "contact_hyperfine_field_T": null}}, "mean_isomer_shift_mm_per_s": -0.26}, "structure": {"cell": {"a": 6.259, "b": 6.347, "c": 6.341}, "sites": [["Ru", "2a", 0, 0, 0], ["Ru", "4f", 0.2507, 0.5, 0], ["Ir", "2b", 0, 0.5, 0.5], ["O", "4i", 0, 0, 0.3058], ["O", "4j", 0.5, 0, 0.3061], ["O", "8n", 0.2496, 0.1941, 0]], "relaxed_in": "r²SCAN", "starting_structure": "an ordered model of a disordered alloy, made by putting other elements into a structure from the Materials Project or the Crystallography Open Database and relaxing it with the learned potential PET-OMat"}, "ground_state": {"method": "r²SCAN", "program": "dft", "energy_above_hull_meV_per_atom": 0, "magnetic_order": "ferrimagnetic"}, "notes_on_the_results": {"notes": ["At Ru1 the calculation gives a contact hyperfine field of +22.8 T, counted as positive along the crystal's net spin moment.", "At Ru2 the calculation gives a contact hyperfine field of −19.9 T, counted as positive along the crystal's net spin moment.", "By Löwdin's projections, Ru1's d orbitals hold 6.28 electrons, and dxy + dx²−y² − (dxz + dyz)/2 − dz² is +0.46, with z along the axis of Vzz; Ru2's d orbitals hold 6.29 electrons, and dxy + dx²−y² − (dxz + dyz)/2 − dz² is +0.46, with z along the axis of Vzz. These counts move charge from anions to cations, so they compare only between sites with like neighbours, and to about 0.03 electron. A positive imbalance makes Vzz more positive, but uneven p orbitals, which aren't counted, often outweigh it."]}, "run_times": {"this_property": ["r²SCAN single point with electric field gradients, 2 runs (12 atoms, spin-polarised): 34 s (9×9×9 k-mesh) and 52 s (1,372 k-points) on 16 vCPUs (AMD EPYC).", "r²SCAN single point (12 atoms, 9×9×9 k-mesh, spin-polarised): 43 s on 16 vCPUs (AMD EPYC).", "Together these used 34 vCPU-minutes."]}}